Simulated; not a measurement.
{"formula": "CaNi2As2", "space_group": "P-3m1", "property": "electric field gradients and quadrupole couplings", "method": {"name": "r²SCAN", "program": "our DFT code", "known_error": "In our tests on 74 crystals, 83 quadrupole couplings of various elements lay typically 10% from the measured ones, and within 25% four times in five, though small ones can be far off."}, "notes": ["The gradients are for atoms at rest. Vzz is the tensor's principal value of largest size. A coupling is the size of eQVzz/h, for the isotope's tabulated quadrupole moment Q (Stone, IAEA, INDC(NDS)-0833, 2021).", "The gradient at Ni is less sure than the known error says. In our repeats of gradients over 0.3 × 10²¹ V/m² that passed our other checks, our DFT code's and VASP's sizes differed by over a quarter at 17 of 48 sites of Ni and 12 of 44 of Ir, against 4% of all others."], "caution": "Some of these results are doubtful; see the notes after them.", "structure": {"cell": {"a": 3.926, "c": 6.693}, "sites": [["Ca", "1a", 0, 0, 0], ["Ni", "2d", "1/3", "2/3", 0.3728], ["As", "2d", "1/3", "2/3", 0.7139]], "relaxed_in": "r²SCAN", "starting_structure": "a calculated one from the Alexandria database"}, "values": {"sites": {"Ca": {"Vzz_1e21_V_per_m2": -0.43, "asymmetry": 0.0, "isotope": "43Ca", "quadrupole_coupling_size_MHz": 0.429, "highest_NQR_line_MHz": 0.092}, "Ni": {"Vzz_1e21_V_per_m2": 4.57, "asymmetry": 0.0, "isotope": "61Ni", "quadrupole_coupling_size_MHz": 17.9, "highest_NQR_line_MHz": 8.96}, "As": {"Vzz_1e21_V_per_m2": -3.34, "asymmetry": 0.0, "Vzz_axis": "along c (towards a neighbouring Ni)", "isotope": "75As", "quadrupole_coupling_size_MHz": 25.2, "highest_NQR_line_MHz": 12.6}}}, "ground_state": {"method": "r²SCAN", "program": "our DFT code", "energy_above_hull_meV_per_atom": 53, "magnetic_order": "none"}, "notes_on_the_results": {"notes": ["By Löwdin's projections, As's p orbital along the axis of Vzz holds 1.34 electrons, and the two across it 1.31 each on average. These counts move charge from anions to cations, so they compare only between sites with like neighbours, and to about 0.03 electron. In our tests an imbalance of under 0.2 electron followed the gradient poorly.", "At Ca and Ni, a coarser mesh of k-points may change the gradient by up to a quarter, or by 0.04 × 10²¹ V/m² where it is small.", "The remaining notes are on the crystal's structure and ground state.", "The crystal lies 53 meV per atom above another structure of this formula, one from the Materials Project in space group I4/mmm."]}, "run_times": {"this_property": ["Our DFT code, r²SCAN single point with electric field gradients (5 atoms, 5,184 k-points): 6 s on 16 vCPUs (AMD EPYC).", "Our DFT code, r²SCAN single point with electric field gradients (5 atoms, 2,560 k-points): 46 s on 4 vCPUs (Intel Xeon).", "Our DFT code, r²SCAN single point (5 atoms, 1,352 k-points): 33 s on 4 vCPUs (Intel Xeon).", "Together these used 6.9 vCPU-minutes."]}}